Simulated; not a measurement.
{"formula": "ZnCoO3", "space_group": "P-1", "property": "band gap", "method": {"name": "HSE06, without phonons or spin–orbit coupling", "program": "dft", "known_error": "In our tests on 44 magnetic insulators of 3d metals, HSE06 missed the measured gap, mostly an edge of absorption, by 0.7 eV on average, and was usually too wide."}, "notes": ["HSE06's band edges were sought on its k-mesh, at points where the ground state's bands lie at or near their edges, and where its own levels pointed to a narrower gap. So a place that symmetry doesn't fix is usually taken from those bands, and is only rough.", "Coordinates of k are in the reciprocal axes of the conventional cell.", "The remaining notes are on the crystal's structure and ground state.", "r²SCAN+U can choose the wrong magnetic order, or give one to a crystal that really has none.", "With a U, an order of the d orbitals can distort a crystal far more than it really does."], "values": {"band_gap_eV": 2.42, "gap_type": "indirect", "valence_top_at": "near k = (−0.49, 0.55, 0.21)", "conduction_bottom_at": "near k = (−0.44, 0.53, 0.27)", "least_direct_gap_eV": 2.45, "least_direct_gap_at": "near k = (−0.49, 0.55, 0.21)", "sizes_of_the_largest_moments_within_atomic_spheres_μB": {"Co": 0.92}}, "structure": {"cell": {"a": 4.873, "b": 4.875, "c": 5.323, "alpha": 91.77, "beta": 116, "gamma": 118.99}, "sites": [["Zn", "2i", 0.2425, 0.3686, 0.1], ["Co", "2i", 0.185, 0.8363, 0.5186], ["O", "2i", 0.0152, 0.5598, 0.7341], ["O", "2i", 0.2704, 0.2148, 0.7295], ["O", "2i", 0.3455, 0.054, 0.2748]], "relaxed_in": "r²SCAN+U (U = 2.3 eV on Co)", "starting_structure": "a calculated one from the Materials Project"}, "ground_state": {"method": "r²SCAN+U", "program": "dft", "energy_above_hull_meV_per_atom": 142, "band_gap_eV": 1.23, "magnetic_order": "antiferromagnetic"}, "notes_on_the_results": {"notes": ["At their nearest, the two edges' k-points lie 0.13 Å⁻¹ apart.", "The remaining notes are on the crystal's structure and ground state.", "The crystal's relaxation began in space group R-3 with 10 atoms in the primitive cell, and didn't keep that symmetry."]}, "run_times": {"this_property": ["HSE06 single point with band energies (10 atoms, 100 k-points, bands at 11 k-points, spin-polarised): 66 s on 16 vCPUs (AMD EPYC)."]}}